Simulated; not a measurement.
{"material": "amorphous SiO₂/largely crystalline HfO₂ with an oxide layer of 75% Ca and 25% P", "family": "dipole layers between amorphous silica and largely crystalline hafnia", "design": {"dopant": "P", "codopant": "Ca", "share": 75}, "added_cations_1e14_per_cm2": {"Ca": 5.44, "P": 1.81}, "method": "Learned potentials made this structure. NEP89 quenched the two films, and PET-MAD relaxed them, and then, with every mass set to 25 u, melted the middle of the stack at 5000 K, held it at 3200 K for 4.5 ps, cooled it to 1400 K in 9 ps and then to 100 K, and relaxed it. r²SCAN at 500 eV (PAW, Γ point, dipole correction) then relaxed it for up to 12 steps, towards 0.12 eV/Å. Atoms tagged 0 stayed where the potentials put them, and those tagged 2 moved as one body. The undoped stacks' and crystalline oxides' values were calculated beforehand in the DFT code, with the same PAW files. A threshold shift is the vacuum step of a blank, which is the same stack with a layer of HfO₂, less this stack's. In trials with P alone, no chain of bonds joined the silica to the hafnia in 3 of 16 cells. The shift of such a cell is that of two separate faces with the oxide between them, and not of a bonded gate stack.", "check_against_measurements": "This method missed its check: for six elements, differences between mean shifts were 0.32 V off, where 0.25 was allowed and predicting no change gives 0.44. That supports a large change's direction, and not its size. The other quantities are unchecked. No measured shift was compared for Ca. No measured shift was compared for P.", "limits": "There is no silicon channel, gate metal or fixed charge, and the layer was put at the interface by hand. The potentials have no explicit long-range electrostatics. PET-MAD's energies favour large dipoles more than r²SCAN's do, so it probably exaggerates differences between layers. The slab's free faces can set its gap. The melt's height is fixed by an assumed volume for each oxide, which the added thickness mostly repeats.", "note": "This is one small glass. Its step scatters from glass to glass by 0.6 to 1.2 V, depending on the layer, so only the mean of many is a prediction. A state's shares are as the DFT code divides it among the atoms, and another division would give other shares.", "zero_of_the_shifts": "The blank only adds HfO₂ to HfO₂, which should shift nothing, yet its vacuum step lies 0.26 ± 0.05 V from that of the stack with no layer, for an unknown cause. So the zero of these shifts is unsure by about that much, and those from the blank were mostly more negative than the measured ones.", "threshold_shift_of_all_cells_V": {"mean": -0.69, "standard_error": 0.088, "cells": 128, "mean_from_the_stack_with_no_layer": -0.425}, "r2SCAN": {"vacuum_step_hafnia_less_silica_eV": -0.625, "slab_gap_eV": 4.201, "highest_filled_state_shares": {"O": 0.96, "Si": 0.0, "Hf": 0.04, "Ca": 0.0, "P": 0.0}, "lowest_empty_state_shares": {"O": 0.5, "Si": 0.03, "Hf": 0.39, "Ca": 0.07, "P": 0.0}, "threshold_shift_V": -0.77, "largest_force_left_eV_per_angstrom": 0.096, "dopants": {"Ca": {"effective_coordination_number": 4.62, "oxygen_bond_angstrom": 2.362, "share_of_its_oxygens_on_Si": 0.67, "share_of_its_oxygens_on_Hf": 0.62}, "P": {"effective_coordination_number": 3.98, "oxygen_bond_angstrom": 1.536, "share_of_its_oxygens_on_Si": 0.12, "share_of_its_oxygens_on_Hf": 0.88}}, "Si_O_Si_bridges": 39, "oxygens_on_one_Si": 18, "O_O_bonds": 0}, "structure_from_the_learned_potentials": {"cell_angstrom": [10.5, 10.5, 29.0], "elements": "O O Si O Si O O O O O Si Si O O O O O O O Si O O Si O O O O O Si O O O O Si O Si O Si O O Si O O O Si O O O Si O Si Si Si Si Si O O O O O O O O O Si Si Si Si O Si O Si O O O Hf O O O O O O O Hf Hf O O O O O Hf Hf O O O O O O Hf Hf O O Hf O Hf O O Hf Hf O Hf Hf O O Hf O Hf O O Hf O O O O O O Hf O Hf O O Hf O O O Hf O Hf Hf O O Hf Hf O Ca Ca O Ca O Ca O Ca O P O P Ca O O O O O O", "tags": "1110110010000111110001001100101010111010100110110100000000110000011111112122121211122221112122111121111112211221122212222121222211221112112221121111111111111111111", "positions_angstrom": [[0.123, 10.182, 14.962], [10.255, 4.552, 9.486], [1.325, 0.731, 9.257], [2.556, 7.418, 8.653], [1.152, 8.612, 18.402], [8.137, 10.184, 14.426], [2.048, 0.667, 7.826], [3.734, 3.728, 5.892], [1.325, 9.649, 9.808], [0.396, 8.59, 7.608], [4.088, 7.032, 8.303], [5.14, 9.681, 6.774], [4.251, 5.845, 7.215], [3.125, 3.532, 12.164], [1.54, 1.505, 12.758], [6.052, 1.128, 14.862], [0.307, 7.18, 9.962], [8.841, 5.412, 11.304], [7.866, 5.01, 7.504], [4.957, 4.532, 6.577], [5.914, 10.472, 7.975], [8.061, 0.113, 9.439], [1.022, 4.642, 8.466], [4.654, 8.32, 7.513], [6.118, 10.23, 12.701], [6.632, 8.626, 10.084], [7.579, 8.41, 7.804], [7.849, 2.363, 8.243], [6.537, 10.189, 14.293], [9.134, 9.117, 5.732], [8.041, 5.814, 15.426], [1.551, 3.405, 7.554], [4.14, 1.253, 12.023], [1.189, 8.236, 8.957], [4.327, 9.334, 10.881], [9.439, 9.219, 14.376], [5.444, 7.345, 12.218], [7.139, 3.821, 8.323], [0.844, 5.366, 11.911], [9.204, 5.132, 5.36], [10.392, 5.709, 10.674], [6.347, 9.361, 5.698], [3.873, 10.435, 6.101], [2.277, 4.994, 9.372], [5.316, 8.038, 10.764], [7.524, 7.031, 5.617], [6.145, 3.555, 15.694], [10.312, 1.324, 9.148], [2.306, 0.413, 6.242], [2.231, 1.642, 10.239], [7.704, 5.474, 5.955], [7.001, 9.549, 8.798], [0.225, 5.644, 5.748], [2.143, 3.384, 6.012], [7.676, 8.526, 6.179], [5.615, 3.677, 7.794], [6.231, 4.824, 5.548], [2.024, 1.841, 5.509], [7.062, 4.035, 12.471], [8.613, 2.54, 10.771], [0.423, 7.21, 5.292], [0.58, 5.734, 7.342], [1.295, 9.807, 5.577], [1.266, 4.502, 5.184], [0.193, 8.676, 6.017], [7.911, 3.997, 11.118], [5.532, 2.088, 16.086], [8.729, 1.594, 9.41], [6.966, 4.311, 9.848], [4.556, 10.215, 12.252], [9.872, 8.611, 12.994], [2.69, 2.017, 11.765], [9.217, 6.798, 21.982], [0.527, 5.588, 20.156], [7.468, 9.551, 23.755], [5.72, 8.262, 23.376], [6.797, 2.732, 19.661], [2.222, 4.278, 21.792], [5.333, 4.838, 17.85], [3.972, 1.868, 23.814], [0.631, 2.61, 15.732], [5.894, 8.852, 14.928], [7.701, 0.381, 20.159], [9.224, 3.019, 23.38], [0.469, 0.434, 22.281], [5.726, 4.27, 21.795], [0.473, 1.868, 23.809], [9.098, 4.287, 18.782], [0.325, 0.363, 20.173], [7.372, 5.632, 20.153], [9.218, 8.263, 23.374], [9.247, 2.641, 19.704], [3.965, 9.552, 23.75], [7.469, 7.11, 23.802], [0.088, 9.615, 17.663], [9.293, 1.364, 18.154], [3.141, 2.818, 18.782], [2.427, 9.44, 18.952], [7.469, 5.679, 22.276], [6.019, 5.587, 16.196], [2.012, 4.858, 17.619], [2.543, 7.152, 14.144], [5.845, 4.472, 19.687], [2.581, 4.411, 15.115], [9.255, 6.202, 19.42], [3.967, 7.112, 23.802], [3.97, 4.307, 23.747], [2.121, 4.403, 19.612], [2.17, 1.033, 19.454], [0.465, 9.553, 23.746], [3.968, 5.681, 22.276], [2.397, 3.044, 16.694], [0.78, 2.81, 19.787], [7.474, 1.866, 23.816], [3.97, 0.434, 22.288], [0.471, 4.309, 23.743], [4.469, 7.608, 14.178], [5.723, 9.521, 21.797], [2.22, 6.8, 21.978], [5.724, 3.016, 23.382], [2.222, 1.548, 21.993], [7.928, 8.047, 19.477], [5.719, 6.794, 21.985], [0.038, 8.059, 19.497], [2.217, 9.524, 21.792], [9.222, 4.273, 21.792], [2.222, 3.02, 23.378], [5.723, 1.545, 22.0], [2.165, 6.19, 15.885], [5.804, 1.397, 17.495], [9.22, 1.549, 21.996], [7.471, 0.431, 22.289], [3.952, 2.218, 15.783], [9.353, 6.597, 17.443], [1.761, 1.148, 17.466], [2.218, 8.264, 23.371], [3.933, 5.428, 20.081], [5.905, 0.874, 19.365], [0.469, 5.683, 22.27], [7.474, 4.307, 23.75], [9.214, 9.524, 21.795], [9.273, 9.78, 19.371], [0.006, 0.912, 16.586], [0.47, 7.113, 23.798], [2.981, 5.554, 11.229], [1.373, 9.687, 12.954], [5.716, 9.2, 18.806], [5.137, 3.424, 13.517], [4.207, 6.8, 16.183], [1.048, 3.699, 13.6], [4.731, 6.84, 9.793], [7.459, 6.223, 13.072], [0.081, 5.958, 15.35], [7.0, 8.501, 18.284], [3.662, 9.447, 13.355], [9.305, 6.555, 15.934], [4.017, 7.606, 18.455], [4.07, 0.725, 20.145], [5.494, 5.789, 14.228], [1.824, 7.495, 17.46], [6.55, 7.276, 17.492], [7.891, 9.557, 17.643], [9.107, 8.013, 15.461]]}, "structure_after_r2SCAN": {"cell_angstrom": [10.5, 10.5, 29.0], "elements": "O O Si O Si O O O O O Si Si O O O O O O O Si O O Si O O O O O Si O O O O Si O Si O Si O O Si O O O Si O O O Si O Si Si Si Si Si O O O O O O O O O Si Si Si Si O Si O Si O O O Hf O O O O O O O Hf Hf O O O O O Hf Hf O O O O O O Hf Hf O O Hf O Hf O O Hf Hf O Hf Hf O O Hf O Hf O O Hf O O O O O O Hf O Hf O O Hf O O O Hf O Hf Hf O O Hf Hf O Ca Ca O Ca O Ca O Ca O P O P Ca O O O O O O", "tags": "1110110010000111110001001100101010111010100110110100000000110000011111112122121211122221112122111121111112211221122212222121222211221112112221121111111111111111111", "positions_angstrom": [[0.113, 10.073, 14.9], [10.251, 4.549, 9.474], [1.312, 0.725, 9.248], [2.556, 7.418, 8.653], [1.194, 8.5, 18.314], [8.134, 10.076, 14.328], [2.048, 0.667, 7.826], [3.734, 3.728, 5.892], [1.314, 9.65, 9.801], [0.396, 8.59, 7.608], [4.088, 7.032, 8.303], [5.14, 9.681, 6.774], [4.251, 5.845, 7.215], [3.101, 3.48, 12.151], [1.535, 1.428, 12.722], [6.102, 1.086, 14.779], [0.308, 7.177, 9.959], [8.847, 5.391, 11.299], [7.866, 5.01, 7.504], [4.957, 4.532, 6.577], [5.914, 10.472, 7.975], [8.057, 0.107, 9.446], [1.022, 4.642, 8.466], [4.654, 8.32, 7.513], [6.098, 10.167, 12.639], [6.628, 8.617, 10.074], [7.579, 8.41, 7.804], [7.849, 2.363, 8.243], [6.537, 10.13, 14.223], [9.134, 9.117, 5.732], [8.075, 5.688, 15.365], [1.551, 3.405, 7.554], [4.121, 1.198, 11.978], [1.189, 8.236, 8.957], [4.3, 9.282, 10.841], [9.43, 9.112, 14.311], [5.45, 7.319, 12.196], [7.139, 3.821, 8.323], [0.844, 5.334, 11.897], [9.204, 5.132, 5.36], [10.393, 5.702, 10.668], [6.347, 9.361, 5.698], [3.873, 10.435, 6.101], [2.268, 5.004, 9.375], [5.317, 8.009, 10.744], [7.524, 7.031, 5.617], [6.138, 3.482, 15.645], [10.301, 1.311, 9.119], [2.306, 0.413, 6.242], [2.208, 1.656, 10.209], [7.704, 5.474, 5.955], [7.001, 9.549, 8.798], [0.225, 5.644, 5.748], [2.143, 3.384, 6.012], [7.676, 8.526, 6.179], [5.615, 3.677, 7.794], [6.231, 4.824, 5.548], [2.024, 1.841, 5.509], [7.063, 4.014, 12.457], [8.62, 2.521, 10.765], [0.423, 7.21, 5.292], [0.58, 5.734, 7.342], [1.295, 9.807, 5.577], [1.266, 4.502, 5.184], [0.193, 8.676, 6.017], [7.919, 3.978, 11.114], [5.551, 2.002, 16.02], [8.725, 1.584, 9.404], [6.981, 4.306, 9.845], [4.532, 10.162, 12.213], [9.872, 8.506, 12.931], [2.679, 1.969, 11.738], [9.295, 6.62, 21.911], [0.607, 5.458, 20.084], [7.545, 9.373, 23.684], [5.798, 8.084, 23.305], [6.852, 2.606, 19.578], [2.3, 4.1, 21.721], [5.392, 4.793, 17.811], [4.049, 1.69, 23.743], [0.639, 2.503, 15.662], [5.872, 8.824, 14.892], [7.759, 0.247, 20.097], [9.301, 2.841, 23.309], [0.547, 0.256, 22.21], [5.803, 4.092, 21.724], [0.551, 1.69, 23.738], [9.2, 4.169, 18.721], [0.393, 0.222, 20.103], [7.45, 5.493, 20.078], [9.296, 8.085, 23.303], [9.334, 2.539, 19.669], [4.042, 9.374, 23.679], [7.546, 6.932, 23.731], [0.136, 9.504, 17.582], [9.349, 1.255, 18.122], [3.195, 2.693, 18.69], [2.474, 9.333, 18.854], [7.547, 5.501, 22.204], [6.047, 5.504, 16.136], [2.059, 4.747, 17.547], [2.559, 7.063, 14.077], [5.918, 4.348, 19.626], [2.605, 4.3, 15.037], [9.332, 6.081, 19.354], [4.044, 6.934, 23.73], [4.047, 4.13, 23.676], [2.199, 4.273, 19.542], [2.233, 0.907, 19.38], [0.543, 9.375, 23.675], [4.045, 5.503, 22.204], [2.413, 2.931, 16.624], [0.86, 2.676, 19.746], [7.551, 1.688, 23.746], [4.048, 0.256, 22.217], [0.549, 4.131, 23.672], [4.475, 7.552, 14.148], [5.801, 9.343, 21.726], [2.298, 6.623, 21.907], [5.801, 2.838, 23.311], [2.3, 1.37, 21.922], [7.977, 7.929, 19.379], [5.797, 6.616, 21.914], [0.1, 7.936, 19.413], [2.294, 9.346, 21.721], [9.299, 4.095, 21.721], [2.3, 2.842, 23.307], [5.8, 1.367, 21.929], [2.192, 6.076, 15.814], [5.837, 1.293, 17.418], [9.298, 1.371, 21.925], [7.549, 0.253, 22.218], [3.97, 2.108, 15.709], [9.393, 6.492, 17.374], [1.774, 1.051, 17.401], [2.296, 8.086, 23.3], [4.004, 5.276, 20.032], [5.973, 0.757, 19.289], [0.546, 5.505, 22.199], [7.552, 4.129, 23.679], [9.291, 9.346, 21.724], [9.33, 9.667, 19.312], [0.02, 0.812, 16.537], [0.548, 6.935, 23.726], [2.972, 5.514, 11.253], [1.362, 9.61, 12.953], [5.78, 9.098, 18.714], [5.11, 3.401, 13.491], [4.226, 6.715, 16.118], [1.021, 3.605, 13.57], [4.746, 6.811, 9.775], [7.469, 6.211, 13.027], [0.111, 5.879, 15.275], [7.067, 8.406, 18.187], [3.647, 9.388, 13.316], [9.326, 6.451, 15.867], [4.07, 7.528, 18.38], [4.141, 0.602, 20.064], [5.516, 5.734, 14.168], [1.864, 7.388, 17.374], [6.614, 7.202, 17.37], [7.95, 9.471, 17.558], [9.088, 7.9, 15.383]]}, "run_times": ["melt and quench of 2 cells with the learned potential PET-MAD, 64 runs (163 atoms): 2,156 to 5,299 s each on 4 vCPUs (AMD EPYC, Intel Xeon).", "r²SCAN relaxation, 128 runs (163 atoms): 114 to 1,486 s each on 16 vCPUs (AMD EPYC, Intel Xeon).", "HSE06 single point, 4 runs (163 atoms): 415 to 686 s each on 16 vCPUs (AMD EPYC, Intel Xeon)."]}